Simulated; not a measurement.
{"formula": "Ba2AlSn3", "space_group": "Cm", "property": "Mössbauer parameters", "of": {"nucleus": "119Sn"}, "method": {"name": "r²SCAN", "program": "dft", "known_error": "In our tests its isomer shifts missed 27 measured ones by 0.12 mm/s on average, and its splittings were typically a quarter off, and too large for tin(II)."}, "notes": ["The parameters are for atoms at rest. Velocities are for the γ ray of 23.87 keV. The splitting has the sign of eQVzz, for the excited level's tabulated quadrupole moment Q of −132 mb (Stone, IAEA, INDC(NDS)-0833, 2021). A site's number counts its element's sites in the structure's order.", "The isomer shift is against CaSnO₃ or SnO₂, from the density at the nucleus by a straight line that is fitted to the measured shifts of 27 sites. How well it ranks similar crystals hasn't been tested.", "Spin–orbit coupling is left out, which can move the gradients at and beside Sn. In our tests it moved some heavy elements' by next to nothing, and Bi's in Bi₂Se₃ by over half.", "Where the asymmetry is near 1, the signs and Vzz's axis say little."], "values": {"sites": {"Sn1": {"isomer_shift_mm_per_s": 2.05, "quadrupole_splitting_mm_per_s": 0.96, "Vzz_1e21_V_per_m2": -10.4, "asymmetry": 0.86, "Vzz_axis": "at 42° to its shortest bond (to Al)"}, "Sn2": {"isomer_shift_mm_per_s": 2.14, "quadrupole_splitting_mm_per_s": 0.75, "Vzz_1e21_V_per_m2": -9.1, "asymmetry": 0.03, "Vzz_axis": "at 69° to its shortest bond (to Sn)"}, "Sn3": {"isomer_shift_mm_per_s": 1.96, "quadrupole_splitting_mm_per_s": -0.82, "Vzz_1e21_V_per_m2": 9.8, "asymmetry": 0.17, "Vzz_axis": "towards a neighbouring Sn"}}, "mean_isomer_shift_mm_per_s": 2.05}, "structure": {"cell": {"a": 13.6, "b": 4.664, "c": 8.09, "beta": 126.39}, "sites": [["Ba", "2a", 0, 0, 0], ["Ba", "2a", 0.4943, 0, 0.5012], ["Al", "2a", 0.2094, 0, 0.8815], ["Sn", "2a", 0.2876, 0, 0.6367], ["Sn", "2a", 0.6994, 0, 0.3698], ["Sn", "2a", 0.7792, 0, 0.1043]], "relaxed_in": "r²SCAN", "starting_structure": "a calculated one from the Alexandria database"}, "ground_state": {"method": "r²SCAN", "program": "dft", "energy_above_hull_meV_per_atom": 37, "magnetic_order": "none"}, "notes_on_the_results": {"notes": ["By Löwdin's projections, Sn1's valence shell holds 1.35 s and 2.82 p electrons, of which the p orbital along the axis of Vzz holds 1.05 electrons, and the two across it 0.88 each on average; Sn2's valence shell holds 1.38 s and 2.73 p electrons, of which the p orbital along the axis of Vzz holds 1.02 electrons, and the two across it 0.85 each on average; Sn3's valence shell holds 1.31 s and 2.87 p electrons, of which the p orbital along the axis of Vzz holds 0.86 electrons, and the two across it 1.00 each on average. These counts move charge from anions to cations, so they compare only between sites with like neighbours, and to about 0.03 electron. In our tests an imbalance of under 0.2 electron followed the gradient poorly. In a few test crystals an s electron was worth about +3.6 mm/s of shift, and a p electron −0.4."]}, "run_times": {"this_property": ["r²SCAN single point with electric field gradients, 2 runs (6 atoms): 15 s (864 k-points) and 28 s (1,944 k-points) on 16 vCPUs (AMD EPYC).", "r²SCAN single point (6 atoms, 432 k-points): 37 s on 4 vCPUs (AMD EPYC).", "Together these used 14 vCPU-minutes."]}}